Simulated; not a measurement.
{"formula": "FePt5", "space_group": "P4/mmm", "property": "magnetic ground state among collinear orders", "method": {"name": "r²SCAN", "program": "dft", "known_error": "On metals of V to Ni other than oxides and halides in our tests, it told rightly whether a magnet has a net moment or is an antiferromagnet in 82 of 96, made strong magnets' net moments 14% too large on average, and gave moments to 13 of 22 that have no magnetic order. Its competing phases and elements may have used any of our builds. Put on one zero, their energies agreed within 0.13 meV per atom in nine of ten, but about one magnetic run in fifty ended in another state."}, "notes": ["The moments are spins alone, and a site's is that within a sphere whose radius is about 0.4 of its atom's shortest bond.", "A label such as Pt1 counts that element's sites, in the structure's order.", "The values with spin–orbit coupling rest on a further run, with no atom moved and the spins started along c. All the others leave it out.", "Moments that are too large can reverse the polarisation's sign, as they do in iron.", "r²SCAN puts the magnetic metals Cr, Fe and Co too low in energy beside many of their compounds, so one that has been made can seem unstable, most of all where that element is among its competing phases.", "In our tests r²SCAN made most magnetic metals' net moments too large, a few by over half. A weak moment can be several times too large, and even a large one may not be real."], "caution": "Some of these results are doubtful; see the notes after them.", "values": {"magnetic_order": "ferromagnetic", "kind_of_order_is_decided_in_this_method": false, "net_moment_μB_per_formula_unit": 4.69, "magnetisation_T": 0.61, "site_moments_μB": {"Fe": 3.35, "Pt1": 0.27, "Pt2": 0.22, "Pt3": 0.37}, "spin_polarisation_at_fermi_level_percent": -19, "with_spin_orbit": {"sizes_of_spin_moments_μB": {"Fe": 3.33, "Pt": {"from": 0.15, "to": 0.33}}, "net_spin_moment_μB_per_formula_unit": 4.33}, "without_it_on_the_same_k_points": {"sizes_of_spin_moments_μB": {"Fe": 3.34, "Pt": {"from": 0.17, "to": 0.35}}, "net_spin_moment_μB_per_formula_unit": 4.48}, "list_of_orders": [{"order": "parallel spins", "energy_meV_per_magnetic_atom": 0}, {"order": "spins opposed in none of the Fe–Fe pairs at 2.75 Å and all at 11.80 Å", "energy_meV_per_magnetic_atom": 7.7}, {"order": "spins opposed in 1/4 of the Fe–Fe pairs at 2.75 Å and none at 11.80 Å", "energy_meV_per_magnetic_atom": 70}, {"order": "spins opposed in all of the Fe–Fe pairs at 2.75 Å and all at 11.80 Å", "energy_meV_per_magnetic_atom": 79}]}, "structure": {"cell": {"a": 2.749, "c": 11.801}, "sites": [["Fe", "1a", 0, 0, 0], ["Pt", "1d", 0.5, 0.5, 0.5], ["Pt", "2g", 0, 0, 0.3294], ["Pt", "2h", 0.5, 0.5, 0.1533]], "relaxed_in": "r²SCAN", "starting_structure": "a calculated one from the Alexandria database"}, "ground_state": {"method": "r²SCAN", "program": "dft", "energy_above_hull_meV_per_atom": 78}, "notes_on_the_results": {"notes": ["By their coarse meshes of k-points, the list's energies can be several meV off.", "The polarisation is averaged over about 0.1 eV, and is negative since it favours the minority spin.", "The crystal lies 78 meV per atom above another structure of this formula, one from OQMD in space group Cmmm.", "The magnetic order is undecided, since the lowest states are too close to rank with confidence. One of them has opposed spins and no net moment, and the values are for another.", "This is the lowest state found from 11 collinear starts. The list's distances and energies, per Fe, are from rougher runs with fewer k-points, on the structure relaxed from parallel spins. With the full k-points, and relaxed only where that promised a gain, the best other state lies 2.8 meV per Fe higher. The list leaves out further states, from +80 up."]}}